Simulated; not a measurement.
{"material": "amorphous Zn₀.₇Sc₀.₃O₁.₁₅ on 4H-SiC", "family": "amorphous insulators on GaN and silicon carbide", "design": {"channel": "4H-SiC", "host": "Zn", "guest": "Sc", "share": 0.3, "nitrogen": 0}, "what": "one cell of amorphous Zn₀.₇Sc₀.₃O₁.₁₅", "formula": "Sc18Zn42O69", "method": "Quenched from the melt with the learned potential PET-MAD, which also gave the vibrations, and relaxed with its cell in r²SCAN (our DFT code). The gap with vibrations is from one snapshot, so its difference from the gap at rest is noisy. A gap is at Γ. It passes over one filled level for every 20 anions, and up to as many empty ones that are spread over fewer than ten atoms. The optical permittivity is from r²SCAN in VASP.", "check_against_measurements": {"summary": "Barriers for holes were compared with 18 photoemission values from three groups, mostly of simple oxides on GaN. A change of insulator within one group's values was 0.63 eV off, against 1.03 eV for predicting no change, but among the metal oxides alone it was hardly better than predicting no change. Barriers for electrons failed the same check (1.6 eV off, no better than no change), and oxynitrides, the interface's own dipole and the other properties are unchecked.", "properties": {"barrier for holes": {"bar": "missed, with an error in a change of 0.63 eV, where 0.5 was allowed and predicting no change gives 1.03", "least_change_taken_as_resolved": "0.65 eV"}}, "failed": {"barrier for electrons": "an error in a change of 1.63 eV, against a bar of 0.50 and 1.60 for predicting no change"}}, "known_limit": "Against 12 measured cases on GaN and SiC, ten of this method's conduction edges were within about 0.8 eV, as often high as low. MgO's was about 3 eV too low, and that of an oxide of Al and Ti 1.5 eV too high. So a change in the barrier for electrons between insulators was no better than predicting none.", "caveats": ["By our own rule, a cell is partly crystallised if its cations' strongest Bragg peak is over half a perfect crystal's. Glassy ones have 0.15 to 0.4 of it, and some lie between.", "The hybrid's gaps of these glasses can miss those of real films by about 2 eV either way. Silica's is 9.9 eV against a measured 8.9 (Afanas'ev and Stesmans, 2000), and MgO's barriers on GaN are 2.3 eV for holes and 0.1 for electrons, against a measured 1.2 and 2.8 (Supardan and colleagues, 2019)."], "quench_ps": 14.7, "partly_crystallised": false, "density_g_cm3": 5.004, "optical_permittivity_zz": 4.221, "gap_ev": {"r2scan": 2.168, "hse06": 3.29, "dielectric_dependent_pbe0": 3.897, "dielectric_dependent_pbe0_with_vibrations": 3.713}, "cations": {"Sc": {"anions_around": 5.944, "median_bond_angstrom": 2.117}, "Zn": {"anions_around": 4.048, "median_bond_angstrom": 1.987}}, "largest_force_left_ev_angstrom": 0.021, "structure_from_learned_potential": {"lattice_angstrom": [[11.601, 0.0, 0.0], [0.0, 11.601, 0.0], [0.0, 0.0, 11.601]], "sites_fractional": [["O", 0.9167, 0.9918, 0.5156], ["O", 0.6732, 0.044, 0.5367], ["Sc", 0.6351, 0.2019, 0.4514], ["O", 0.9373, 0.4967, 0.0203], ["O", 0.5492, 0.7195, 0.4099], ["Zn", 0.491, 0.1874, 0.7444], ["O", 0.8854, 0.5102, 0.747], ["Zn", 0.6121, 0.9751, 0.9079], ["O", 0.7374, 0.6326, 0.1626], ["Sc", 0.7849, 0.005, 0.3921], ["O", 0.1087, 0.3752, 0.6885], ["Zn", 0.8747, 0.5422, 0.174], ["O", 0.4854, 0.6736, 0.1725], ["Sc", 0.1447, 0.8102, 0.7709], ["O", 0.945, 0.7481, 0.0656], ["Sc", 0.5903, 0.5491, 0.1086], ["O", 0.0056, 0.5027, 0.2712], ["Zn", 0.2836, 0.4776, 0.029], ["Zn", 0.8728, 0.2335, 0.5435], ["O", 0.8024, 0.3168, 0.6652], ["Sc", 0.3996, 0.3339, 0.4737], ["Sc", 0.1332, 0.04, 0.9101], ["Sc", 0.9175, 0.8075, 0.5312], ["Sc", 0.1034, 0.3349, 0.5083], ["O", 0.171, 0.8629, 0.9381], ["O", 0.0077, 0.0322, 0.0322], ["Zn", 0.6181, 0.661, 0.7631], ["O", 0.6081, 0.2899, 0.8172], ["O", 0.3147, 0.7601, 0.5203], ["Zn", 0.0196, 0.86, 0.2797], ["Sc", 0.8017, 0.3095, 0.0599], ["O", 0.1822, 0.6348, 0.6774], ["O", 0.4222, 0.9969, 0.4837], ["O", 0.1971, 0.6124, 0.104], ["O", 0.1617, 0.8546, 0.1901], ["O", 0.3105, 0.8619, 0.7559], ["Zn", 0.0551, 0.8704, 0.0557], ["O", 0.5421, 0.4579, 0.245], ["Zn", 0.2123, 0.2478, 0.246], ["Sc", 0.1896, 0.4997, 0.2645], ["Zn", 0.4683, 0.0621, 0.3271], ["Zn", 0.2821, 0.0826, 0.5058], ["O", 0.3222, 0.1186, 0.2307], ["Zn", 0.029, 0.0847, 0.4194], ["Zn", 0.4425, 0.3227, 0.2176], ["Zn", 0.5214, 0.9739, 0.6144], ["Zn", 0.4241, 0.6586, 0.9255], ["O", 0.4255, 0.5068, 0.4899], ["O", 0.8944, 0.2992, 0.9061], ["O", 0.0295, 0.1827, 0.5887], ["O", 0.1532, 0.481, 0.9179], ["O", 0.6878, 0.859, 0.1859], ["O", 0.7772, 0.8281, 0.4216], ["Zn", 0.5346, 0.3628, 0.9464], ["Sc", 0.9961, 0.0228, 0.6741], ["Zn", 0.777, 0.7786, 0.0692], ["O", 0.1893, 0.3664, 0.1214], ["O", 0.0642, 0.8567, 0.6232], ["O", 0.3006, 0.0607, 0.969], ["O", 0.923, 0.6303, 0.5541], ["Zn", 0.0127, 0.5863, 0.419], ["O", 0.0807, 0.2385, 0.3528], ["Zn", 0.93, 0.108, 0.1565], ["O", 0.3983, 0.8885, 0.258], ["Zn", 0.3955, 0.7511, 0.6727], ["Zn", 0.9513, 0.3577, 0.7547], ["Zn", 0.6227, 0.3684, 0.6594], ["O", 0.8227, 0.1891, 0.3913], ["Zn", 0.679, 0.0283, 0.1522], ["Zn", 0.7634, 0.2318, 0.8081], ["O", 0.683, 0.3657, 0.4812], ["Sc", 0.8089, 0.4903, 0.5675], ["O", 0.4381, 0.2669, 0.057], ["O", 0.1385, 0.2265, 0.9033], ["O", 0.1745, 0.9914, 0.4183], ["O", 0.8085, 0.8363, 0.6747], ["O", 0.4445, 0.504, 0.9961], ["O", 0.453, 0.6305, 0.7726], ["O", 0.0398, 0.7591, 0.4027], ["Zn", 0.6987, 0.7197, 0.3083], ["O", 0.761, 0.9036, 0.9371], ["Zn", 0.2747, 0.5974, 0.5098], ["Zn", 0.8692, 0.0363, 0.9294], ["Zn", 0.5232, 0.8401, 0.1411], ["Zn", 0.7382, 0.9941, 0.6816], ["O", 0.5162, 0.2531, 0.5877], ["O", 0.9632, 0.271, 0.1389], ["O", 0.5409, 0.997, 0.0539], ["O", 0.9334, 0.9997, 0.2802], ["Sc", 0.8629, 0.797, 0.8336], ["Zn", 0.4144, 0.0953, 0.0882], ["O", 0.7761, 0.134, 0.0651], ["Sc", 0.0548, 0.3439, 0.002], ["O", 0.2628, 0.2412, 0.5466], ["O", 0.6551, 0.5358, 0.6534], ["Sc", 0.1966, 0.224, 0.7238], ["O", 0.3974, 0.7904, 0.0143], ["O", 0.7364, 0.675, 0.8819], ["O", 0.157, 0.4944, 0.4515], ["Sc", 0.0529, 0.6229, 0.9937], ["Zn", 0.2467, 0.9755, 0.2614], ["O", 0.636, 0.0663, 0.3104], ["Sc", 0.3044, 0.7384, 0.1679], ["O", 0.8423, 0.0913, 0.7678], ["O", 0.3502, 0.2606, 0.7908], ["Zn", 0.011, 0.6081, 0.6932], ["O", 0.2908, 0.6345, 0.3095], ["Zn", 0.1954, 0.4996, 0.7635], ["Zn", 0.4219, 0.8293, 0.4137], ["Zn", 0.6832, 0.4439, 0.3356], ["Zn", 0.8061, 0.5213, 0.898], ["Zn", 0.5774, 0.5762, 0.5115], ["Zn", 0.339, 0.9054, 0.9121], ["O", 0.1585, 0.0587, 0.7366], ["Zn", 0.662, 0.7955, 0.5308], ["O", 0.7883, 0.3879, 0.2193], ["O", 0.5597, 0.8084, 0.652], ["Zn", 0.3062, 0.2346, 0.9497], ["Sc", 0.9253, 0.3268, 0.3094], ["O", 0.5716, 0.0378, 0.763], ["O", 0.6864, 0.4344, 0.9997], ["O", 0.9381, 0.392, 0.4774], ["Zn", 0.452, 0.5888, 0.3224], ["O", 0.9895, 0.9302, 0.8265], ["O", 0.3085, 0.373, 0.316], ["O", 0.4901, 0.2373, 0.3593], ["O", 0.7314, 0.5804, 0.421], ["O", 0.0153, 0.6964, 0.8388], ["Zn", 0.1692, 0.8349, 0.4929]]}, "structure_after_r2scan": {"lattice_angstrom": [[11.526, -0.022, 0.185], [-0.022, 11.435, 0.063], [0.185, 0.063, 11.735]], "sites_fractional": [["O", 0.9218, 0.0168, 0.5163], ["O", 0.6872, 0.0609, 0.5347], ["Sc", 0.6339, 0.208, 0.4514], ["O", 0.9392, 0.4993, 0.019], ["O", 0.554, 0.7204, 0.4107], ["Zn", 0.4971, 0.1755, 0.7405], ["O", 0.8883, 0.4898, 0.7426], ["Zn", 0.6107, 0.966, 0.92], ["O", 0.7416, 0.6419, 0.1593], ["Sc", 0.7854, 0.0112, 0.3894], ["O", 0.1354, 0.396, 0.6849], ["Zn", 0.8786, 0.548, 0.1735], ["O", 0.4955, 0.689, 0.1673], ["Sc", 0.133, 0.8157, 0.766], ["O", 0.9632, 0.7538, 0.1058], ["Sc", 0.5973, 0.5601, 0.0957], ["O", 0.0057, 0.5069, 0.2702], ["Zn", 0.2874, 0.4759, 0.0253], ["Zn", 0.8667, 0.2143, 0.5435], ["O", 0.7801, 0.3108, 0.6489], ["Sc", 0.3977, 0.3327, 0.4716], ["Sc", 0.1382, 0.0441, 0.9022], ["Sc", 0.9108, 0.809, 0.5369], ["Sc", 0.1016, 0.3417, 0.512], ["O", 0.1714, 0.8559, 0.929], ["O", 0.0128, 0.0339, 0.0273], ["Zn", 0.6316, 0.6678, 0.748], ["O", 0.6053, 0.2837, 0.8183], ["O", 0.3035, 0.7534, 0.5144], ["Zn", 0.0101, 0.8308, 0.2581], ["Sc", 0.8095, 0.3129, 0.0589], ["O", 0.1691, 0.6564, 0.6982], ["O", 0.425, 0.9891, 0.5103], ["O", 0.2014, 0.6133, 0.1007], ["O", 0.1756, 0.8525, 0.1872], ["O", 0.319, 0.862, 0.7437], ["Zn", 0.0714, 0.8778, 0.0572], ["O", 0.5468, 0.4628, 0.2312], ["Zn", 0.2106, 0.2485, 0.2469], ["Sc", 0.1878, 0.501, 0.257], ["Zn", 0.4664, 0.0611, 0.3375], ["Zn", 0.2824, 0.0749, 0.5224], ["O", 0.3152, 0.1187, 0.227], ["Zn", 0.0356, 0.0724, 0.3984], ["Zn", 0.4426, 0.3245, 0.2163], ["Zn", 0.456, 0.9329, 0.6671], ["Zn", 0.4157, 0.6439, 0.9018], ["O", 0.4285, 0.5074, 0.4772], ["O", 0.9023, 0.2969, 0.9025], ["O", 0.0133, 0.2159, 0.6328], ["O", 0.1569, 0.4882, 0.9167], ["O", 0.709, 0.8738, 0.2088], ["O", 0.772, 0.8375, 0.4363], ["Zn", 0.54, 0.36, 0.9486], ["Sc", 0.9914, 0.034, 0.677], ["Zn", 0.7953, 0.7944, 0.0884], ["O", 0.1892, 0.3688, 0.1209], ["O", 0.0541, 0.8647, 0.6213], ["O", 0.3059, 0.0534, 0.9636], ["O", 0.9188, 0.6331, 0.5662], ["Zn", 0.9996, 0.5857, 0.4213], ["O", 0.0793, 0.2368, 0.3601], ["Zn", 0.9385, 0.1065, 0.1562], ["O", 0.413, 0.9033, 0.2754], ["Zn", 0.3571, 0.7114, 0.6676], ["Zn", 0.9672, 0.3419, 0.7444], ["Zn", 0.6102, 0.3671, 0.6614], ["O", 0.8215, 0.1989, 0.3859], ["Zn", 0.6807, 0.0435, 0.1591], ["Zn", 0.7678, 0.2434, 0.8041], ["O", 0.6622, 0.3812, 0.4717], ["Sc", 0.8074, 0.4829, 0.5677], ["O", 0.439, 0.2631, 0.0575], ["O", 0.1469, 0.2275, 0.9019], ["O", 0.1814, 0.99, 0.4242], ["O", 0.792, 0.8427, 0.6763], ["O", 0.4513, 0.5047, 0.9962], ["O", 0.389, 0.5778, 0.762], ["O", 0.0291, 0.7614, 0.402], ["Zn", 0.7133, 0.7243, 0.3175], ["O", 0.7634, 0.8982, 0.9524], ["Zn", 0.2819, 0.5946, 0.4698], ["Zn", 0.8685, 0.0417, 0.932], ["Zn", 0.5446, 0.849, 0.1725], ["Zn", 0.7175, 0.0048, 0.682], ["O", 0.5096, 0.2522, 0.5877], ["O", 0.9698, 0.2716, 0.1381], ["O", 0.545, 0.9927, 0.0679], ["O", 0.942, 0.9932, 0.2776], ["Sc", 0.8508, 0.8027, 0.8305], ["Zn", 0.4096, 0.0878, 0.0909], ["O", 0.7831, 0.1354, 0.0641], ["Sc", 0.0615, 0.3476, 0.9982], ["O", 0.257, 0.2394, 0.5443], ["O", 0.6486, 0.5349, 0.6505], ["Sc", 0.2044, 0.235, 0.7218], ["O", 0.4008, 0.7743, 0.9924], ["O", 0.7305, 0.6684, 0.8726], ["O", 0.1509, 0.4995, 0.4447], ["Sc", 0.0584, 0.6256, 0.9912], ["Zn", 0.2494, 0.9707, 0.2695], ["O", 0.6372, 0.074, 0.3152], ["Sc", 0.3129, 0.7365, 0.152], ["O", 0.8285, 0.0881, 0.7738], ["O", 0.3576, 0.2537, 0.7879], ["Zn", 0.0112, 0.599, 0.7021], ["O", 0.2998, 0.6329, 0.2966], ["Zn", 0.2319, 0.5104, 0.7628], ["Zn", 0.4256, 0.8322, 0.4269], ["Zn", 0.686, 0.4506, 0.3248], ["Zn", 0.8112, 0.5169, 0.8909], ["Zn", 0.5843, 0.5683, 0.5025], ["Zn", 0.3399, 0.8972, 0.9054], ["O", 0.1617, 0.0619, 0.7283], ["Zn", 0.6476, 0.808, 0.5394], ["O", 0.7937, 0.3901, 0.2145], ["O", 0.5397, 0.7755, 0.6584], ["Zn", 0.3168, 0.2305, 0.9457], ["Sc", 0.927, 0.3282, 0.3091], ["O", 0.5609, 0.016, 0.7728], ["O", 0.6916, 0.4334, 0.9971], ["O", 0.9368, 0.3944, 0.4763], ["Zn", 0.4649, 0.5953, 0.3129], ["O", 0.9874, 0.9361, 0.8245], ["O", 0.306, 0.3748, 0.314], ["O", 0.4844, 0.2337, 0.3586], ["O", 0.7483, 0.5829, 0.412], ["O", 0.9945, 0.7006, 0.8486], ["Zn", 0.1583, 0.8305, 0.4896]]}, "run_times": ["r²SCAN and HSE06 on the channel's crystal in our DFT code (8 atoms): 8 s on 16 vCPUs (Intel Xeon).", "melt, quench and vibrations of the glass with PET-MAD, 6 runs (129 atoms): 2,349 to 2,525 s each on 4 vCPUs (AMD EPYC).", "r²SCAN relaxation of the glass in our DFT code, 6 runs (129 atoms): 140 to 908 s each on 16 vCPUs (AMD EPYC, Intel Xeon).", "levels of the glass in our DFT code, once with HSE06 and twice with dielectric-dependent PBE0, 6 runs (129 atoms): 448 to 1,075 s each on 16 vCPUs (AMD EPYC, Intel Xeon).", "melt and quench of the insulator on the channel with PET-MAD, 10 runs (296 atoms): 788 to 2,627 s each on 16 vCPUs (AMD EPYC, Intel Xeon).", "r²SCAN relaxation of the stack in our DFT code, 10 runs (392 atoms): 225 to 623 s each on 16 vCPUs (AMD EPYC, Intel Xeon)."]}